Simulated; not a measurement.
{"formula": "La2Pd4Ge3Sb", "space_group": "P-4m2", "property": "relaxed structure and formation energy", "method": {"name": "r²SCAN", "program": "dft", "known_error": "On alloys and other crystals with few anions or none in our tests, it missed measured formation enthalpies by 0.05 eV per atom and volumes by 1.5% on average. Its competing phases and elements may have used any of our builds. Put on one zero, their energies agreed within 0.13 meV per atom in nine of ten, but about one magnetic run in fifty ended in another state."}, "notes": ["A learned potential took the relaxation's first steps, and DFT finished it. No distortion of lower symmetry was looked for, except any that an order of spins or orbitals brings, so the crystal may be unstable against one.", "The values with spin–orbit coupling rest on a further run, with no atom moved. All the others leave it out.", "The hull is built from a list of measured and predicted phases of these elements, in the same method. Most of those were relaxed by a learned potential and then loosely by DFT, which in a few left the potential's cell as it was.", "In our tests the cohesive energies of 22 transition metals missed by 0.4 eV per atom on average, and a compound carries its elements' errors in proportion.", "The states at the Fermi level are averaged over about 0.1 eV.", "A label such as Pd1 counts that element's sites, in the structure's order.", "Our list of phases has no other structure of this formula, so none was compared."], "values": {"formation_energy_eV_per_atom": -0.87, "energy_above_hull_meV_per_atom": 51, "cohesive_energy_eV_per_atom": 4.71, "band_gap_eV": 0.0, "states_at_fermi_level_per_eV_per_atom": 0.58, "unenhanced_sommerfeld_coefficient_mJ_per_K2_per_mol_of_atoms": 1.37, "density_g_per_cm3": 8.5, "volume_Å3_per_atom": 20.39, "magnetic_order": "none", "formation_energy_with_spin_orbit_eV_per_atom": -0.868, "band_gap_with_spin_orbit_eV": 0.0, "states_at_fermi_level_with_spin_orbit_per_eV_per_atom": 0.58, "dimensions_of_bonding": 3, "is_polar": false, "nearest_neighbours_Å": {"Pd–Ge": 2.48, "Pd–Sb": 2.64, "La–Pd": 3.33}, "neighbours": {"La": "8 Pd (4 at 3.33 and 4 at 3.38 Å), 6 Ge (4 at 3.37 and 2 at 3.49 Å) and 2 Sb at 3.49 Å [1 more Ge at 3.76 Å]", "Pd1 and Pd2": "4 Ge at 2.55 Å, 4 Pd at 3.14 Å and 4 La at 3.33 Å", "Pd3": "3 Ge (1 at 2.48 and 2 at 2.64 Å), 2 Sb at 2.64 Å and 4 La at 3.38 Å", "Ge1": "4 Pd at 2.64 Å, 4 Sb at 3.14 Å and 4 La at 3.49 Å [distorted cuboctahedron]", "Ge2": "5 Pd (1 at 2.48 and 4 at 2.55 Å) and 4 La at 3.37 Å [1 more La at 3.76 Å]", "Sb": "4 Pd at 2.64 Å, 4 Ge at 3.14 Å and 4 La at 3.49 Å [distorted cuboctahedron]"}, "lowest_mixture_of_other_formulas": [{"formula": "LaPd2Ge2", "space_group": "I4/mmm", "share_of_atoms": 0.5, "formation_energy_eV_per_atom": -0.886, "structure_is_from": "the Materials Project"}, {"formula": "LaPd2GeSb", "space_group": "P4/nmm", "share_of_atoms": 0.5, "formation_energy_eV_per_atom": -0.956, "structure_is_from": "OQMD"}], "energy_above_that_mixture_meV_per_atom": 51}, "structure": {"cell": {"a": 4.436, "c": 10.359}, "sites": [["La", "2g", 0, 0.5, 0.2402], ["Pd", "1a", 0, 0, 0], ["Pd", "1b", 0.5, 0.5, 0], ["Pd", "2g", 0, 0.5, 0.6383], ["Ge", "1c", 0.5, 0.5, 0.5], ["Ge", "2g", 0, 0.5, 0.8776], ["Sb", "1d", 0, 0, 0.5]], "relaxed_in": "r²SCAN", "before_relaxation": {"source": "a calculated one from the Alexandria database", "space_group": "P-4m2", "cell": {"a": 4.462, "c": 10.405}, "sites": [["La", "2g", 0, 0.5, 0.2394], ["Pd", "1a", 0, 0, 0], ["Pd", "1b", 0.5, 0.5, 0], ["Pd", "2g", 0, 0.5, 0.6387], ["Ge", "1c", 0.5, 0.5, 0.5], ["Ge", "2g", 0, 0.5, 0.8775], ["Sb", "1d", 0, 0, 0.5]]}}, "notes_on_the_results": {"notes": ["The formation energy is relative to double hcp La, fcc Pd (ferromagnetic in r²SCAN, unlike the real metal; the moments lower that metal by about 10 meV per Pd atom), diamond Ge and rhombohedral Sb.", "No lower state came from starting with parallel or opposed spins."]}, "run_times": {"relaxation_and_ground_state": ["The learned potential PET-MAD, first guess at the structure, which DFT may not use (10 atoms): 12 s on 4 vCPUs (Intel Xeon).", "r²SCAN single point, 12 runs (10 atoms): from 13 s (192 k-points, light settings) to 38 s (192 k-points, spin-polarised, light settings) on 4 vCPUs (AMD EPYC), summing to 5.0 min.", "r²SCAN single point, 2 runs (20 atoms, spin-polarised, light settings): 14 s (98 k-points) and 24 s (128 k-points) on 16 vCPUs (AMD EPYC).", "r²SCAN relaxation (10 atoms, 196 k-points, 6 steps): 15 s on 16 vCPUs (AMD EPYC).", "r²SCAN single point with band energies (10 atoms, 256 k-points, bands at 121 k-points): 15 s on 16 vCPUs (AMD EPYC).", "r²SCAN single point with density of states (10 atoms, 147 k-points, 1,176-point k-mesh for the density of states): 13 s on 16 vCPUs (AMD EPYC).", "r²SCAN+SOC single point with density of states (10 atoms, 147 k-points, 1,176-point k-mesh for the density of states): 40 s on 16 vCPUs (AMD EPYC).", "Together these used 53 vCPU-minutes."]}}